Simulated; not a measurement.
{"formula": "ZrNbMn4", "space_group": "C2/m", "property": "relaxed structure and formation energy", "method": {"name": "r²SCAN", "program": "dft", "known_error": "On magnetic metals in our tests, it missed measured formation enthalpies by 0.08 eV per atom and volumes by 2% on average. Its competing phases and elements may have used any of our builds. Put on one zero, their energies agreed within 0.13 meV per atom in nine of ten, but about one magnetic run in fifty ended in another state."}, "notes": ["A learned potential took the relaxation's first steps, and DFT finished it. No distortion of lower symmetry was looked for, except any that an order of spins or orbitals brings, so the crystal may be unstable against one.", "In our tests the cohesive energies of 22 transition metals missed by 0.4 eV per atom on average, and a compound carries its elements' errors in proportion.", "The states at the Fermi level are averaged over about 0.1 eV.", "A label such as Mn1 counts that element's sites, in the structure's order.", "The formation energy is relative to ω-Zr (lower in r²SCAN than its usual form), bcc Nb and antiferromagnetic δ-Mn (lower in r²SCAN than its usual form).", "Our list of phases has no other structure of this formula, so none was compared.", "A non-collinear magnetic order, of which none was calculated, may be lower.", "r²SCAN can give a metal moments that are too large, or that the real one lacks, and can choose the wrong order.", "r²SCAN's large moments on Mn made several metals' volumes over 5% too large in our tests."], "structure": {"cell": {"a": 8.769, "b": 5.199, "c": 8.222, "beta": 90.43}, "sites": [["Zr", "4i", 0.3414, 0, 0.0733], ["Nb", "4i", 0.3454, 0, 0.4361], ["Mn", "2a", 0, 0, 0], ["Mn", "2c", 0, 0, 0.5], ["Mn", "4i", 0.1726, 0, 0.7421], ["Mn", "8j", 0.0888, 0.2528, 0.255]], "relaxed_in": "r²SCAN", "before_relaxation": {"source": "a calculated one, made by putting other elements into a structure from the Materials Project or the Crystallography Open Database and relaxing it with the learned potential PET-OMat", "space_group": "P-3m1", "cell": {"a": 4.861, "c": 8.075}, "sites": [["Zr", "2d", "1/3", "2/3", 0.0666], ["Nb", "2d", "1/3", "2/3", 0.4395], ["Mn", "1a", 0, 0, 0], ["Mn", "1b", 0, 0, 0.5], ["Mn", "6i", 0.1708, 0.8292, 0.7438]]}}, "values": {"formation_energy_eV_per_atom": -0.099, "energy_above_hull_meV_per_atom": 14, "cohesive_energy_eV_per_atom": 4.27, "band_gap_eV": 0.0, "states_at_fermi_level_per_eV_per_atom": 0.75, "unenhanced_sommerfeld_coefficient_mJ_per_K2_per_mol_of_atoms": 1.77, "density_g_per_cm3": 7.16, "volume_Å3_per_atom": 15.62, "magnetic_order": "antiferromagnetic", "kind_of_order_is_decided_in_this_method": true, "net_moment_μB_per_formula_unit": 0.0, "dimensions_of_bonding": 3, "is_polar": false, "nearest_neighbours_Å": {"Mn–Mn": 2.46, "Nb–Mn": 2.9, "Zr–Mn": 2.92}, "neighbours": {"Zr": "12 Mn at 2.92 to 3.09 Å, 1 Nb at 2.98 Å and 3 Zr (1 at 3.04 and 2 at 3.28 Å)", "Nb": "12 Mn at 2.90 to 3.08 Å, 3 Nb (1 at 2.90 and 2 at 3.27 Å) and 1 Zr at 2.98 Å", "Mn1": "6 Mn (4 at 2.59 and 2 at 2.61 Å) and 6 Zr (4 at 3.01 and 2 at 3.05 Å) [icosahedron]", "Mn2": "6 Mn (2 at 2.49 and 4 at 2.53 Å) and 6 Nb (4 at 2.98 and 2 at 3.08 Å) [icosahedron]", "Mn3": "6 Mn at 2.46 to 2.64 Å, 3 Nb (1 at 2.95 and 2 at 2.99 Å) and 3 Zr (2 at 3.01 and 1 at 3.09 Å) [icosahedron]", "Mn4": "6 Mn at 2.46 to 2.64 Å, 3 Nb (1 at 2.90, 1 at 2.91 and 1 at 2.99 Å) and 3 Zr (1 at 2.92, 1 at 2.99 and 1 at 3.06 Å) [icosahedron]"}, "lowest_mixture_of_other_formulas": [{"formula": "NbMn2", "space_group": "P6_3/mmc", "share_of_atoms": 0.5, "formation_energy_eV_per_atom": -0.055, "structure_is_from": "the Materials Project"}, {"formula": "ZrMn2", "space_group": "P6_3/mmc", "share_of_atoms": 0.5, "formation_energy_eV_per_atom": -0.171, "structure_is_from": "the Materials Project"}], "energy_above_that_mixture_meV_per_atom": 14}, "notes_on_the_results": {"notes": ["The hull is built from a list of measured and predicted phases of these elements, in the same method. Most of those were relaxed by a learned potential and then loosely by DFT, which in a few left the potential's cell as it was. Where a further search of such a phase's structure and magnetic order ended lower and lowers the hull, that result counts.", "The crystal's relaxation began in space group P-3m1 with 12 atoms in the primitive cell, and didn't keep that symmetry."]}, "run_times": {"relaxation_and_ground_state": ["The learned potential PET-OMat, first guess at the structure, which DFT may not use (12 atoms): 7 s on 4 vCPUs (Intel Xeon).", "r²SCAN single point (12 atoms, 75 k-points, spin-polarised): 41 s on 4 vCPUs (AMD EPYC).", "r²SCAN relaxation, 7 runs (spin-polarised): from 15 s (12 atoms, 243 k-points, 3 steps) to 75 s (12 atoms, 243 k-points, 7 steps) on 16 vCPUs (AMD EPYC), summing to 5.8 min.", "r²SCAN single point, 7 runs (12 atoms, 240 k-points, spin-polarised, light settings): 15 to 28 s each on 4 vCPUs (AMD EPYC), summing to 2.3 min.", "r²SCAN single point, 26 runs (spin-polarised): from 13 s (12 atoms, 240 k-points, light settings) to 73 s (24 atoms, 240 k-points) on 16 vCPUs (AMD EPYC), summing to 9.8 min.", "r²SCAN single point with band energies (24 atoms, 240 k-points, bands at 191 k-points, spin-polarised): 1.7 min on 16 vCPUs (AMD EPYC).", "Together these used 4.8 vCPU-hours."]}}